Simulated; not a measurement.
{"formula": "C4H8Br2CuN2O4", "space_group": "C2/c", "property": "effective masses", "method": {"name": "r²SCAN+rVV10 without spin–orbit coupling or phonons, as the bare bands' conductivity masses, averaged over each edge's carriers at 300 K", "program": "The DFT code and BoltzTraP2 26.3.1"}, "notes": ["A carrier's mass is the harmonic mean over directions.", "The distance to the next band is the least at one k-point, among the states within 0.1 eV of the edge.", "The moments are held in their order, which a real crystal may have lost at 300 K. Another order, even of nearly the same energy, can halve or double a heavy mass.", "Values are capped at 50 mₑ. A heavier mass is only rough, and the interpolation's noise can make it far too light.", "The remaining notes are on the crystal's structure and ground state.", "Without a U, the gap in r²SCAN+rVV10 of a compound with moments on an open d shell can be several times too narrow.", "r²SCAN+rVV10 can choose the wrong magnetic order, or give one to a crystal that really has none."], "caution": "Some of these results are doubtful; see the notes after them.", "structure": {"cell": {"a": 17.216, "b": 5.637, "c": 10.611, "beta": 115.74}, "sites": [["N", "8f", 0.0863, 0.0409, 0.5424], ["H", "8f", 0.0505, 0.3445, 0.4185], ["H", "8f", 0.1085, 0.2708, 0.1576], ["H", "8f", 0.2056, 0.3778, 0.6028], ["H", "8f", 0.2294, 0.0375, 0.7702], ["Cu", "4c", 0.25, 0.25, 0], ["C", "8f", 0.0267, 0.1926, 0.4539], ["C", "8f", 0.0593, 0.1518, 0.088], ["O", "8f", 0.1685, 0.079, 0.5844], ["O", "8f", 0.2295, 0.4615, 0.1302], ["Br", "8f", 0.1138, 0.3575, 0.8188]], "relaxed_in": "r²SCAN+rVV10", "starting_structure": "a measured one from the Crystallography Open Database"}, "values": {"electron_mass_mₑ": 23, "electron_masses_by_direction_mₑ": {"at 4° from c": 14, "along b": 24, "at 4° from the normal to the bc plane": "over 50"}, "electron_density_of_states_mass_mₑ": 10, "effective_density_of_conduction_states_at_300_K_per_cm3": 8e+20, "distance_to_the_next_conduction_band_of_its_spin_eV": 0.0, "hole_mass_mₑ": 11, "hole_masses_by_direction_mₑ": {"at 6° from c": 7.3, "at 6° from the normal to the bc plane": 15, "along b": 15}, "hole_density_of_states_mass_mₑ": 11, "effective_density_of_valence_states_at_300_K_per_cm3": 8.7e+20, "distance_to_the_next_valence_band_of_its_spin_eV": 0.0}, "ground_state": {"method": "r²SCAN+rVV10", "program": "dft", "energy_above_hull_meV_per_atom": 340, "magnetic_order": "antiferromagnetic"}, "notes_on_the_results": {"notes": ["Electrons: 14.0 mₑ at 4° from c, 24.0 along b and 53 at 4° from the normal to the bc plane, with a harmonic mean of 22.7. Their density-of-states mass, with all bands and valleys, is 10.0 mₑ. At the edge's own wavevector, the next band of its spin lies 0.08 eV higher. Among the states within 0.1 eV of the edge, that vertical distance falls to zero.", "HSE06 puts a band edge in another valley, so the masses may differ from these.", "The gap of these bands, 1.37 eV, is well under HSE06's, 2.98, but HSE06 can overstate the gaps of such compounds, so either may be the nearer.", "The magnetic cell is twice as large as the crystal's primitive cell. That folds the bands, so the next band can be the same one, brought from another wavevector."], "on_the_method": {"known_error": "We have no test on magnets or on crystals of molecules or on bands as narrow as its electrons' and holes', whose masses depend strongly on the functional, and whose real carriers often hop as small polarons."}}, "run_times": {"this_property": ["r²SCAN+rVV10 single point with band energies, 7 runs (84 atoms, 60 k-points, spin-polarised): from 53 s (bands at 21 k-points) to 3.3 min (bands at 160 k-points) on 16 vCPUs (AMD EPYC), summing to 17 min.", "BoltzTraP2, band interpolation and Boltzmann transport (84 atoms, 16 bands, 212 irreducible k-points): 4 s on 4 vCPUs (AMD EPYC).", "Together these used 4.6 vCPU-hours."]}}